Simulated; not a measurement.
{"formula": "C16H4F10N4", "space_group": "P-1", "property": "band gap", "method": {"name": "HSE06, without phonons or spin–orbit coupling, but for the values that name the coupling", "program": "dft", "known_error": ""}, "notes": ["Coordinates of k are in the reciprocal axes of the conventional cell."], "values": {"band_gap_eV": 3.3, "gap_type": "indirect", "valence_top_at": "zone-boundary point k = (0.5, 0.5, 0)", "conduction_bottom_at": "zone-boundary point k = (0, 0.5, 0.5)", "least_direct_gap_eV": 3.4, "least_direct_gap_at": "zone-boundary point k = (0, 0.5, 0.5)", "band_gap_with_spin_orbit_eV": 3.3}, "structure": {"cell": {"a": 4.786, "b": 7.011, "c": 10.519, "alpha": 86.58, "beta": 83.93, "gamma": 89.34}, "sites": [["C", "2i", 0.0308, 0.3823, 0.2893], ["C", "2i", 0.1518, 0.2062, 0.0838], ["C", "2i", 0.2489, 0.7018, 0.5291], ["C", "2i", 0.2618, 0.3246, 0.1876], ["C", "2i", 0.2956, 0.3972, 0.6483], ["C", "2i", 0.342, 0.8303, 0.4223], ["C", "2i", 0.3873, 0.5245, 0.5438], ["C", "2i", 0.4372, 0.2174, 0.6628], ["H", "2i", 0.231, 0.9652, 0.411], ["H", "2i", 0.3653, 0.1223, 0.7442], ["N", "2i", 0.0347, 0.7481, 0.6152], ["N", "2i", 0.0818, 0.4466, 0.7332], ["F", "2i", 0.062, 0.7044, 0.9654], ["F", "2i", 0.0645, 0.035, 0.1356], ["F", "2i", 0.3564, 0.1792, 0.9904], ["F", "2i", 0.3908, 0.4793, 0.1283], ["F", "2i", 0.4591, 0.2141, 0.2417]], "relaxed_in": "r²SCAN+rVV10", "starting_structure": "a measured one from the Crystallography Open Database"}, "ground_state": {"method": "r²SCAN+rVV10", "program": "dft", "energy_above_hull_meV_per_atom": 212, "band_gap_eV": 2.25, "magnetic_order": "none"}, "notes_on_the_results": {"notes": ["Spin–orbit coupling doesn't change the gap in r²SCAN on this structure, and so is taken not to change HSE06's."]}, "run_times": {"this_property": ["HSE06 single point with band energies (34 atoms, 30 k-points, bands at 7 k-points): 33 s on 16 vCPUs (AMD EPYC).", "r²SCAN single point, 2 runs (34 atoms): 9 s (30 k-points) and 12 s (120 k-points) on 16 vCPUs (AMD EPYC).", "r²SCAN single point with band energies, 2 runs (34 atoms, 30 k-points): 11 s (bands at 29 k-points) and 26 s (bands at 132 k-points) on 16 vCPUs (AMD EPYC).", "r²SCAN+SOC single point with band energies (34 atoms, 30 k-points, with a search for the band edges over many further k-points): 20 s on 16 vCPUs (AMD EPYC).", "Together these used 30 vCPU-minutes.", "Of these, the runs added for a study of the band edges with spin–orbit coupling (methods run: r²SCAN, r²SCAN+SOC) used 21 vCPU-minutes.", "A calculation may also rest on runs that weren't added for it."]}}